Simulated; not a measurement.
{"formula": "LaCo2Ga2B", "space_group": "P4/mmm", "property": "Bader charges", "method": {"name": "r²SCAN, with Bader's analysis of the density", "program": "our DFT code", "known_error": "In our tests on over 100 crystals, our DFT code's and VASP's mean charges of an element differed by 0.01 e in the median, and by about 0.3 e at most, in perchlorates, where our DFT code's match a calculation with all the electrons."}, "notes": ["A Bader charge is not an oxidation state: in a salt it's usually smaller, and in an alloy it also counts how the atoms share the space.", "Our own script averages the atoms' charges, and gives any maximum of the density on a bond between two like atoms of a non-metal or metalloid to those atoms.", "Electrons between the atoms, as in an electride, count as an atom's unless the density has a maximum there.", "The remaining notes are on the crystal's structure and ground state.", "r²SCAN puts the magnetic metals Cr, Fe and Co too low in energy beside many of their compounds, so one that has been made can seem unstable, most of all where that element is among its competing phases.", "r²SCAN can give a metal moments that are too large, or that the real one lacks, and can choose the wrong order."], "values": {"mean_charges_e": {"La": 1.43, "Co": -0.22, "Ga": -0.22, "B": -0.54}, "mean_basin_volumes_Å3": {"La": 21.1, "Co": 12.8, "Ga": 17.0, "B": 10.0}}, "structure": {"cell": {"a": 4.009, "c": 5.648}, "sites": [["La", "1a", 0, 0, 0], ["Co", "2e", 0, 0.5, 0.5], ["Ga", "2h", 0.5, 0.5, 0.2493], ["B", "1b", 0, 0, 0.5]], "relaxed_in": "r²SCAN", "starting_structure": "a calculated one from the Alexandria database"}, "ground_state": {"method": "r²SCAN", "program": "our DFT code", "energy_above_hull_meV_per_atom": 81, "magnetic_order": "ferromagnetic"}, "run_times": {"this_property": ["Our DFT code, r²SCAN single point with Bader charges (6 atoms, 864 k-points, spin-polarised): 47 s on 4 vCPUs (AMD EPYC)."]}}